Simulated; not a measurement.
{"formula": "Sc6Ir5Cu", "space_group": "Cmmm", "property": "plasma frequency and Fermi velocity", "method": {"name": "r²SCAN", "program": "The DFT code and BoltzTraP2 26.3.1", "known_error": "In our tests on 28 metals, its plasma frequencies missed the measured ones by 13% in the median and were mostly too high, most of all in the magnets Fe and FeSn, at 1.7 and 2.6 times the measured."}, "notes": ["BoltzTraP2 interpolated the bands from 1222 irreducible k-points. The sums over the Fermi surface are at 300 K, without spin–orbit coupling. The plasma frequency is Drude's, unscreened. All electrons are taken to have one mean free path λ, which isn't calculated. Correlations that make electrons heavier are left out."], "values": {"plasma_frequency_eV": 3.78, "rms_fermi_velocity_1e5_m_per_s": 4.65, "resistivity_times_mean_free_path_1e-16_ohm_m2": 17.1, "lowest_plasma_frequency_eV": 3.28, "highest_plasma_frequency_eV": 4.14, "resistivity_times_mean_free_path_along_best_axis_1e-16_ohm_m2": 14.8, "resistivity_times_mean_free_path_along_worst_axis_1e-16_ohm_m2": 20.9}, "structure": {"cell": {"a": 4.559, "b": 13.689, "c": 6.387}, "sites": [["Sc", "4k", 0, 0, 0.2507], ["Sc", "8n", 0, 0.3332, 0.2512], ["Ir", "2b", 0.5, 0, 0], ["Ir", "4i", 0, 0.167, 0], ["Ir", "4j", 0, 0.1654, 0.5], ["Cu", "2c", 0.5, 0, 0.5]], "relaxed_in": "r²SCAN", "starting_structure": "a calculated one from the Alexandria database"}, "ground_state": {"method": "r²SCAN", "program": "dft", "energy_above_hull_meV_per_atom": 4, "magnetic_order": "none"}, "notes_on_the_results": {"notes": ["The plasma frequency is 4.14 eV along a, 3.88 along b and 3.28 along c, with a root mean square of 3.78. On their own k-mesh, these sums have 0.42 states per eV and atom at the Fermi level.", "The resistivity times λ is 14.8 × 10⁻¹⁶ Ω m² along a, 16.5 along b and 20.9 along c, with a harmonic mean of 17.1."]}, "run_times": {"this_property": ["r²SCAN single point with band energies, 8 runs (12 atoms, 216 k-points): from 9 s (bands at 192 k-points) to 43 s (bands at 320 k-points) on 16 vCPUs, summing to 3.3 min.", "BoltzTraP2, band interpolation and Boltzmann transport, 4 runs (12 atoms, 7 bands): from 7 s (80 irreducible k-points) to 15 s (1,222 irreducible k-points) on 4 vCPUs (Intel Xeon), summing to 38 s.", "Together these used 55 vCPU-minutes."]}}